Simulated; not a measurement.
{"formula": "TiNb2Pd", "space_group": "F-43m", "property": "Bader charges", "method": {"name": "r²SCAN, with Bader's analysis of the density", "program": "our DFT code", "known_error": "In our tests on over 100 crystals, our DFT code's and VASP's mean charges of an element differed by 0.01 e in the median, and by about 0.3 e at most, in perchlorates, where our DFT code's match a calculation with all the electrons."}, "notes": ["Sites are numbered by element in the order of the structure's list, and are given only where an element's atoms differ by 0.05 e or more.", "A Bader charge is not an oxidation state: in a salt it's usually smaller, and in an alloy it also counts how the atoms share the space.", "Our own script averages the atoms' charges, and gives any maximum of the density on a bond between two like atoms of a non-metal or metalloid to those atoms.", "Electrons between the atoms, as in an electride, count as an atom's unless the density has a maximum there."], "structure": {"cell": {"a": 6.425}, "sites": [["Ti", "4a", 0, 0, 0], ["Nb", "4b", 0.5, 0.5, 0.5], ["Nb", "4c", 0.25, 0.25, 0.25], ["Pd", "4d", 0.75, 0.75, 0.75]], "relaxed_in": "r²SCAN", "starting_structure": "a calculated one from the Open Quantum Materials Database"}, "values": {"mean_charges_e": {"Ti": 1.18, "Nb": 0.16, "Pd": -1.49}, "charges_of_unlike_sites_e": {"Nb1": 0.58, "Nb2": -0.27}, "mean_basin_volumes_Å3": {"Ti": 10.9, "Nb": 17.4, "Pd": 20.6}}, "ground_state": {"method": "r²SCAN", "program": "our DFT code", "energy_above_hull_meV_per_atom": 112, "magnetic_order": "none"}, "run_times": {"this_property": ["Our DFT code, r²SCAN single point with Bader charges (4 atoms, 15×15×15 k-mesh): 18 s on 4 vCPUs (Intel Xeon)."]}}